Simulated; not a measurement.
{"formula": "Ba2Ag4ZnGa3", "space_group": "P-4m2", "property": "orbital make-up of the electronic states", "method": {"name": "r²SCAN, with Löwdin's projections of the states", "program": "our DFT code", "known_error": "In our tests on 61 crystals, our DFT code and VASP agreed within 0.05 eV on a centre and 1 point on a share nine times in ten, but another choice of orbitals often changes a share by 10 to 60% of itself, and typically moves a centre by 0.1 eV, or by 0.3 for an early metal's d and 0.7 for a metal's p."}, "notes": ["Our DFT code projects the states on free atoms' orbitals, made orthogonal by Löwdin's method, and our own script averages over energy, so counts and shares are approximate.", "A shell's centre is the mean energy of the middle 80% of its filled states, over all its element's atoms, and its marks are the means around their 10% and 90% points. Its count includes its share of the bonds, so a formally empty shell has one too.", "In our tests against measurement (in arXiv:1505.05245 and arXiv:2007.11150), r²SCAN put the d states of Zn and Cd 1.6 to 3.2 eV too high.", "Energies are from the Fermi level, and states are counted down to −12 eV, or −17 for Ba 5p, Zn 3d, Ga 4s and Ga 4p. A shell may have gaps between its marks, so its centre is a mean and needn't be a level. Weight in a distant band can pull a mark far out, and the centre too.", "Densities of states are of both spins, and are converged to about 5%, except beside narrow peaks and in dips. Those at the Fermi level are averaged over about 0.1 eV, so beside a steep edge they take in its tail.", "The rest of the states lies in shells that aren't named, such as most elements' outer s, or in no orbital, as between the atoms. Most metals' empty p shells aren't projected on, so their neighbours' counts and shares take in part of that weight.", "The empty d shell of Ba is projected on for the shares, and not for the counts.", "The d shell of Ba is wide enough to take in part of the neighbours' states, so its weight at the Fermi level can be too high.", "These states are calculated without spin–orbit coupling, which would split Ba 5p."], "values": {"filled_shells": {"Ba 5p": {"electrons_per_atom": 6.0, "centre_eV": -13.7, "lower_mark_eV": -13.8, "upper_mark_eV": -13.2}, "Ag 4d": {"electrons_per_atom": 9.8, "centre_eV": -5.12, "lower_mark_eV": -5.9, "upper_mark_eV": -4.4}, "Zn 3d": {"electrons_per_atom": 10.0, "centre_eV": -7.54, "lower_mark_eV": -7.6, "upper_mark_eV": -7.2}, "Ga 4s": {"electrons_per_atom": 1.6, "centre_eV": -6.08, "lower_mark_eV": -7.8, "upper_mark_eV": -1.8}, "Ga 4p": {"electrons_per_atom": 2.7, "centre_eV": -2.12, "lower_mark_eV": -5.9, "upper_mark_eV": -0.2}}, "states_at_the_fermi_level_per_eV_per_atom": 0.68, "mean_states_per_eV_per_atom_in_ranges_from_the_fermi_level": {"−1.5 to 0 eV": 0.42, "−0.3 to 0 eV": 0.57, "0 to 0.3 eV": 0.54, "0 to 1.5 eV": 0.47}, "shares_at_the_fermi_level_percent": {"Ga 4p": 51, "Ba 5d": 28, "Ag 4d": 5, "Ga 4s": 3, "the rest": 13}, "states_at_the_fermi_level_per_eV_per_atom_of_its_element": {"Ba 5d": 0.94, "Ag 4d": 0.084, "Zn 3d": 0.008, "Ga 4s": 0.065, "Ga 4p": 1.16}}, "structure": {"cell": {"a": 4.746, "c": 10.386}, "sites": [["Ba", "2g", 0, 0.5, 0.2532], ["Ag", "1a", 0, 0, 0], ["Ag", "1b", 0.5, 0.5, 0], ["Ag", "2g", 0, 0.5, 0.6232], ["Zn", "1c", 0.5, 0.5, 0.5], ["Ga", "1d", 0, 0, 0.5], ["Ga", "2g", 0, 0.5, 0.8824]], "relaxed_in": "r²SCAN", "starting_structure": "a calculated one from the Alexandria database"}, "ground_state": {"method": "r²SCAN", "program": "our DFT code", "energy_above_hull_meV_per_atom": 59, "magnetic_order": "none"}, "notes_on_the_results": {"notes": ["Within 1.5 eV of the Fermi level the density of states, per eV and atom and averaged over about 0.1 eV, is highest (0.68) at the Fermi level. Within 1.5 eV of the Fermi level it is lowest (0.24) at −1.45 eV."]}, "run_times": {"this_property": ["Our DFT code, r²SCAN single point with density of states, 2 runs (10 atoms, 256 k-points, 1,372-point k-mesh for the density of states): 38 to 42 s each on 16 vCPUs (AMD EPYC).", "Of these, the runs added for the analysis of the shells (methods run: r²SCAN) used 11 vCPU-minutes.", "Of these, the runs added for the analysis of the Fermi level (methods run: r²SCAN) used 10 vCPU-minutes.", "A calculation may also rest on runs that weren't added for it."]}}